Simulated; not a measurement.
{"material": "amorphous Fe₇₄Zr₁₇C₉", "nominal_atomic_percent": {"C": 9.0, "Fe": 74.0, "Zr": 17.0}, "how_its_cells_were_made": "The learned potential PET-OMat-S 1.0 cooled 4 melts of about 100 atoms (starting temperature 2900 to 3300 K) at 81 to 90 K/ps, with its pressure corrected to DFT's, to 45% of their starting temperature, and then to 300 K in a few ps. VASP, in r²SCAN at one k-point, with collinear spin from a ferromagnetic start, then relaxed each glass's atoms and volume at 0 K. So fast a quench leaves more disorder than a real glass has, and the composition may really crystallise or unmix.", "cell": "Number 4 of 4. One cell's values scatter about the glass's.", "atoms_in_the_cell": {"C": 9, "Fe": 74, "Zr": 17}, "structure": {"method": "A learned potential's quench, relaxed in r²SCAN by VASP.", "cubic_cell_side_angstrom": 10.958, "positions_angstrom": {"C": [[7.95, 4.72, 7.68], [5.71, 1.7, 5.89], [10.12, 8.29, 9.01], [7.61, 7.21, 10.87], [2.46, 9.78, 1.27], [10.42, 0.37, 10.51], [8.66, 10.77, 8.13], [5.12, 6.73, 5.47], [3.06, 0.58, 3.75]], "Fe": [[1.48, 5.34, 8.41], [10.95, 6.59, 9.76], [10.58, 1.67, 1.12], [6.74, 3.28, 6.85], [1.5, 8.1, 0.58], [2.73, 10.44, 10.47], [1.97, 5.85, 10.79], [5.93, 10.64, 5.64], [2.12, 4.05, 5.49], [0.01, 8.15, 3.01], [0.1, 3.95, 10.43], [8.44, 2.75, 0.81], [8.37, 5.38, 5.9], [5.6, 10.6, 0.37], [10.95, 5.37, 6.35], [0.78, 9.3, 9.45], [7.92, 0.83, 6.69], [4.61, 10.0, 9.05], [1.58, 3.22, 1.27], [3.66, 9.94, 4.83], [3.81, 5.74, 9.32], [6.03, 6.07, 10.44], [6.29, 5.3, 4.62], [9.84, 9.84, 5.14], [2.5, 3.55, 9.87], [3.46, 3.71, 7.63], [1.32, 4.66, 3.27], [6.16, 10.0, 2.92], [9.11, 3.07, 6.83], [4.73, 8.6, 6.53], [6.17, 5.89, 2.23], [5.04, 1.18, 3.98], [3.03, 2.68, 3.38], [1.83, 0.76, 2.01], [7.3, 2.43, 4.72], [1.09, 6.66, 4.54], [10.22, 3.92, 2.1], [9.94, 7.48, 5.57], [0.46, 7.67, 7.5], [0.41, 10.24, 0.81], [6.61, 1.83, 10.62], [0.56, 2.32, 3.54], [6.58, 1.61, 2.21], [0.24, 6.0, 1.42], [7.31, 3.97, 9.34], [1.28, 8.93, 5.45], [9.46, 10.01, 9.65], [7.94, 0.1, 4.09], [1.11, 1.48, 10.24], [4.74, 3.43, 5.45], [9.91, 1.35, 5.22], [9.93, 3.83, 4.64], [5.33, 3.52, 3.06], [3.98, 10.69, 2.23], [7.19, 10.89, 9.4], [9.08, 1.96, 3.02], [3.74, 5.26, 4.13], [6.81, 9.45, 7.66], [5.16, 7.74, 8.72], [4.97, 3.7, 9.65], [2.56, 7.8, 9.1], [9.83, 4.74, 8.47], [2.84, 1.25, 8.73], [1.23, 0.31, 4.64], [2.71, 9.7, 7.45], [10.48, 10.82, 3.02], [2.02, 9.27, 3.03], [8.66, 8.98, 3.16], [6.24, 3.84, 0.8], [7.73, 4.0, 2.84], [9.25, 9.06, 7.36], [6.98, 8.07, 1.62], [2.31, 6.85, 2.49], [6.76, 8.78, 10.2]], "Zr": [[7.19, 8.0, 5.36], [9.06, 6.26, 3.32], [3.27, 1.28, 6.04], [9.18, 1.85, 9.32], [0.77, 2.91, 7.54], [5.76, 5.58, 7.39], [9.61, 8.13, 0.48], [8.33, 10.87, 1.02], [8.27, 6.96, 8.61], [3.99, 1.84, 0.54], [4.56, 7.83, 3.61], [8.64, 5.28, 0.33], [4.23, 8.12, 0.46], [3.8, 4.91, 1.3], [0.07, 0.04, 7.4], [5.49, 1.44, 8.16], [2.98, 6.62, 6.49]]}}, "density": {"method": "The volume that VASP's r²SCAN gave after the learned potential's quench.", "known_error": "Against 31 measured amorphous metals it was 3% high on average, and its root-mean-square error in a change was 9%.", "g_per_cm3": 7.31}}